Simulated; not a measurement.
{"formula": "Cu2MnAsO6", "space_group": "P1", "property": "refractive index and optical absorption", "method": {"name": "r²SCAN+U by independent particles, moved to HSE06's gap, without excitons, local fields, phonons or spin–orbit coupling", "program": "dft", "known_error": "We have no test on magnets, and in our tests on 54 other crystals with direct gaps over 1.2 eV, it missed the refractive index measured below the gap by 3% on average."}, "notes": ["HSE06 can hold up moments and open a false gap in a compound that is really a metal, as many with one d electron or a mixed valence are.", "The onsets share the error of HSE06's gap. In our tests on 44 magnetic insulators of 3d metals, HSE06 missed the measured gap, mostly an edge of absorption, by 0.7 eV on average, and was usually too wide.", "Coordinates of k are in the reciprocal axes of the conventional cell.", "The remaining notes are on the crystal's structure and ground state.", "r²SCAN binds monovalent Cu in oxides too weakly against divalent Cu and the metal, by about 0.1 eV for each Cu atom in our test against measurement. So it makes Cu₂O unstable against CuO and Cu, though the real one is stable.", "r²SCAN+U can choose the wrong magnetic order, or give one to a crystal that really has none."], "caution": "Some of these results are doubtful; see the notes after them.", "values": {"refractive_index_at_long_wavelengths": 3.12, "electronic_permittivity": 9.74, "refractive_index_at_589_nm": 2.65, "refractive_index_at_589_nm_by_polarisation": {"at 17° from a": 2.32, "at 46° from c": 2.49, "another way at 46° from c": 3.13}, "birefringence_at_long_wavelengths": 0.714, "birefringence_at_589_nm": 0.81, "abbe_number": null, "onset_of_direct_absorption_at_1_per_μm_eV": 1.21, "onset_above_band_gap_eV": 0.24, "onset_of_direct_absorption_at_10_per_μm_eV": 1.34, "direct_absorption_at_589_nm_per_μm": 31, "efficiency_of_an_ideal_solar_cell_0.5_μm_thick_by_direct_absorption_percent": 24.5}, "structure": {"cell": {"a": 4.939, "b": 5.016, "c": 5.296, "alpha": 64.5, "beta": 89.02, "gamma": 61.42}, "sites": [["Cu", "1a", 0, 0, 0], ["Cu", "1a", 0.4883, 0.0302, 0.4596], ["Mn", "1a", 0.266, 0.4667, 0.8467], ["As", "1a", 0.799, 0.4077, 0.4011], ["O", "1a", 0.0696, 0.2311, 0.1973], ["O", "1a", 0.1747, 0.2183, 0.6723], ["O", "1a", 0.455, 0.4843, 0.2033], ["O", "1a", 0.5794, 0.5606, 0.6419], ["O", "1a", 0.7366, 0.8407, 0.2111], ["O", "1a", 0.8591, 0.9669, 0.6662]], "relaxed_in": "r²SCAN+U (U = 1.7 eV on Mn)", "starting_structure": "a calculated one from the Alexandria database"}, "ground_state": {"method": "r²SCAN+U", "program": "dft", "energy_above_hull_meV_per_atom": 99, "magnetic_order": "ferrimagnetic"}, "notes_on_the_results": {"notes": ["Every transition is moved up by 0.83 eV, which makes the least direct gap 1.21 eV, as in HSE06. The band gap in HSE06 is 0.97 eV, and without phonons nothing is absorbed between the two.", "The transition across r²SCAN+U's least direct gap, at a point near k = (−0.14, 0.27, 0.47), is weak: its Kane energy 2|p|²/m is 0.17 eV, as a mean over polarisations. No transition at that point up to 3.0 eV higher has a mean Kane energy of 1 eV.", "Some polarisation reaches 1 per μm at 1.21 eV, and at 1.30 eV all of them do, a spread of 0.09 eV. The first polarisation lies at 7° from a and the last nearly perpendicular to the ab plane, 88° apart.", "Up to 8 eV, the mean ε₂, smoothed by 0.1 eV, has peaks of 17 at 1.5 eV, 8.9 at 2.3 eV and 2.8 at 4.8 eV.", "Light of 589 nm lies above the direct gap, so the index there is the real part of a complex one, which we haven't tested and which can change fast with the wavelength. The mean index doesn't rise from 656 nm to 486, where it is 2.78 and 2.29, so it has no Abbe number.", "Sunlight (AM1.5G) offers 49.9 mA/cm² above the band gap of 0.97 eV, of which a film 500 nm thick on a mirror, with no reflection at its front, absorbs 39.4 by direct transitions. With only the radiative loss of a perfect absorber with that gap, a film's efficiency would be 24.5%. That is as uncertain as the absorption near the edge.", "The shift exceeds the gap that it corrects, so the strength of the absorption near the edge is uncertain. Where that absorption is strong, the index is uncertain too, even at long wavelengths. In a magnet one shift for all transitions is crude, and those within an ion's own shell, which colour many such crystals, are missing.", "The remaining notes are on the crystal's structure and ground state.", "The crystal's relaxation began in space group R3 with 10 atoms in the primitive cell, and didn't keep that symmetry.", "Against the structure on which the magnetic orders were first compared, the lowest one's relaxation strains the crystal by up to 5.7% and shifts atoms by up to 0.14 Å.", "The crystal has moments on Cu, which has no U, and in our tests on such compounds so narrow a gap in r²SCAN+U was typically a seventh of HSE06's."]}, "run_times": {"this_property": ["HSE06 single point with band energies, 2 runs (10 atoms, 80 k-points, bands at 11 k-points, spin-polarised): 41 to 42 s each on 16 vCPUs (AMD EPYC).", "PBEsol+U single point, 6 runs (10 atoms, 3×3×3 k-mesh, spin-polarised): 10 to 11 s each on 4 vCPUs (AMD EPYC), summing to 63 s.", "PBEsol+U search for the lowest filling of the orbitals (10 atoms, 3×3×3 k-mesh, spin-polarised, light settings): 14 s on 4 vCPUs (AMD EPYC).", "r²SCAN+U single point with independent-particle optics (10 atoms, 432 k-points, 85 bands, k·p interpolation between the k-points, spin-polarised): 76 s on 16 vCPUs (AMD EPYC).", "r²SCAN+U single point with independent-particle optics (10 atoms, 432 k-points, 1 k-point for the optics, 17 empty bands, spin-polarised): 89 s on 16 vCPUs (AMD EPYC).", "Together these used 71 vCPU-minutes."]}}